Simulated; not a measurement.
{"formula": "AgSb2F12", "space_group": "P-1", "property": "magnetic ground state among collinear orders", "method": {"name": "r²SCAN+rVV10", "program": "dft", "known_error": "On insulators without a U in our tests, it told rightly whether a magnet has a net moment or is an antiferromagnet in 124 of 135, missed measured ordered moments by 0.4 μB on average, and gave an order to 9 of 22 that really have none."}, "notes": ["The moments are spins alone, and a site's is that within a sphere whose radius is about 0.4 of its atom's shortest bond.", "A label such as F3 counts that element's sites, in the structure's order.", "The values with spin–orbit coupling rest on a further run, with no atom moved and the spins started along c. All the others leave it out.", "Without a U, the gap in r²SCAN+rVV10 of a compound with moments on an open d shell can be several times too narrow."], "caution": "Some of these results are doubtful; see the notes after them.", "structure": {"cell": {"a": 5.009, "b": 5.343, "c": 8.516, "alpha": 76.8, "beta": 89.73, "gamma": 68.05}, "sites": [["Ag", "1a", 0, 0, 0], ["Sb", "2i", 0.2392, 0.5262, 0.7273], ["F", "2i", 0.1508, 0.2515, 0.2742], ["F", "2i", 0.1736, 0.2761, 0.6275], ["F", "2i", 0.1991, 0.2896, 0.9353], ["F", "2i", 0.3068, 0.7428, 0.8704], ["F", "2i", 0.3091, 0.7526, 0.546], ["F", "2i", 0.3623, 0.6955, 0.2214]], "relaxed_in": "r²SCAN+rVV10", "starting_structure": "a measured one from the Crystallography Open Database"}, "values": {"magnetic_order": "antiferromagnetic", "kind_of_order_is_decided_in_this_method": false, "net_moment_μB_per_formula_unit": 0.0, "site_moments_μB": {"Ag": [0.62, -0.62], "F3": [0.08, -0.08], "F4": [0.07, -0.07]}, "with_spin_orbit": {"sizes_of_spin_moments_μB": {"Ag": 0.62}}, "without_it_on_the_same_k_points": {"sizes_of_spin_moments_μB": {"Ag": 0.62}}, "list_of_orders": [{"order": "the ground state's order (spins opposed in all of the Ag–Ag pairs at 5.01 Å, all at 5.34 Å and all at 8.52 Å)", "energy_meV_per_magnetic_atom": -0.4}, {"order": "spins opposed in all of the Ag–Ag pairs at 5.01 Å, all at 5.34 Å and none at 8.52 Å", "energy_meV_per_magnetic_atom": -0.4}, {"order": "spins opposed in none of the Ag–Ag pairs at 5.01 Å, all at 5.34 Å and none at 8.52 Å", "energy_meV_per_magnetic_atom": -0.2}, {"order": "spins opposed in none of the Ag–Ag pairs at 5.01 Å, all at 5.34 Å and all at 8.52 Å", "energy_meV_per_magnetic_atom": -0.2}, {"order": "parallel spins", "energy_meV_per_magnetic_atom": 0}]}, "ground_state": {"method": "r²SCAN+rVV10", "program": "dft", "energy_above_hull_meV_per_atom": 0}, "notes_on_the_results": {"notes": ["By their coarse meshes of k-points, the list's energies can be several meV off.", "The lowest orders that were compared lie within 1 meV per magnetic atom of each other, so in this method the crystal would order only below about 10 K, if at all, unless other pairs of spins couple more strongly.", "Its volume ends 7% smaller than in the measured structure from which it began. The calculation leaves out thermal and zero-point expansion.", "The magnetic order is undecided, since the lowest states are too close to rank with confidence. One of them has a net moment of 1.0 μB per formula unit, and the values are for another. Spins are opposed in all of the Ag–Ag pairs at 5.01 Å and in all at 5.34 Å. The spins form alternating (111) layers, 4.0 Å apart.", "This is the lowest state found from nine collinear starts. The list's distances and energies, per Ag, are from rougher runs with fewer k-points, on the structure relaxed from parallel spins. With the full k-points, and relaxed only where that promised a gain, this state lies 0.4 meV per Ag below parallel spins. The gap depends on the order: in r²SCAN+rVV10 and on the same k-points, another state, with a net moment of 1.0 μB per formula unit, has a gap that is 0.10 eV narrower. The list leaves out further states, from 0.0 up."]}}